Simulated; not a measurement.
{"formula": "Ga2O3", "space_group": "C2/m", "property": "electric field gradients and quadrupole couplings", "method": {"name": "r²SCAN", "program": "dft", "known_error": "In our tests on 74 crystals, 83 quadrupole couplings of various elements lay typically 10% from the measured ones, and within 25% four times in five, though small ones can be far off."}, "notes": ["The gradients are for atoms at rest. Vzz is the tensor's principal value of largest size. A coupling is the size of eQVzz/h, for the isotope's tabulated quadrupole moment Q (Stone, IAEA, INDC(NDS)-0833, 2021). A site's number counts its element's sites in the structure's order.", "The remaining notes are on the crystal's structure and ground state.", "The gap in r²SCAN is typically 20 to 30% too narrow, by our tests."], "caution": "Some of these results are doubtful; see the notes after them.", "values": {"sites": {"Ga1": {"Vzz_1e21_V_per_m2": 3.66, "asymmetry": 0.91, "Vzz_axis": "at 56° to its shortest bond (to O)", "isotope": "69Ga", "quadrupole_coupling_size_MHz": 15.1, "highest_NQR_line_MHz": 8.55}, "Ga2": {"Vzz_1e21_V_per_m2": 2.61, "asymmetry": 0.11, "Vzz_axis": "along c", "isotope": "69Ga", "quadrupole_coupling_size_MHz": 10.8, "highest_NQR_line_MHz": 5.4}, "O1": {"Vzz_1e21_V_per_m2": -8.44, "asymmetry": 0.41, "isotope": "17O", "quadrupole_coupling_size_MHz": 5.23, "highest_NQR_line_MHz": 1.52}, "O2": {"Vzz_1e21_V_per_m2": 3.94, "asymmetry": 0.06, "isotope": "17O", "quadrupole_coupling_size_MHz": 2.44, "highest_NQR_line_MHz": 0.731}, "O3": {"Vzz_1e21_V_per_m2": -11.0, "asymmetry": 0.05, "isotope": "17O", "quadrupole_coupling_size_MHz": 6.8, "highest_NQR_line_MHz": 2.04}}}, "structure": {"cell": {"a": 12.257, "b": 3.039, "c": 5.808, "beta": 103.8}, "sites": [["Ga", "4i", 0.0905, 0, 0.2948], ["Ga", "4i", 0.3413, 0, 0.1855], ["O", "4i", 0.1642, 0, 0.6091], ["O", "4i", 0.1733, 0, 0.0635], ["O", "4i", 0.4963, 0, 0.7562]], "relaxed_in": "r²SCAN", "starting_structure": "a measured one from the Crystallography Open Database"}, "measured": ["The measured quadrupole coupling of its Ga atoms is 17.4 MHz, for ⁶⁹Ga at the four-coordinate site, the larger coupling, by solid-state NMR, on a powder (Ash and Grandinetti, Magnetic Resonance in Chemistry, 2006)."], "ground_state": {"method": "r²SCAN", "program": "dft", "energy_above_hull_meV_per_atom": 0, "magnetic_order": "none"}, "notes_on_the_results": {"notes": ["By Löwdin's projections, Ga1's p orbital along the axis of Vzz holds 0.39 electrons, and the two across it 0.42 each on average; Ga2's p orbital along the axis of Vzz holds 0.41 electrons, and the two across it 0.42 each on average. These counts move charge from anions to cations, so they compare only between sites with like neighbours, and to about 0.03 electron. So small an imbalance says little about the gradient.", "Where the asymmetry is near 1, Vzz's sign and axis say little."]}, "run_times": {"this_property": ["r²SCAN single point with electric field gradients (10 atoms, 405 k-points): 7 s on 4 vCPUs (AMD EPYC).", "r²SCAN single point (10 atoms, 405 k-points): 35 s on 4 vCPUs (Intel Xeon).", "Together these used 2.8 vCPU-minutes."]}}